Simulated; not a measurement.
{"formula": "Tl3BO3", "space_group": "P6_3/m", "property": "phonon spectrum", "method": {"name": "harmonic phonons by finite displacements in r²SCAN", "program": "The DFT code for the forces and phonopy 4.13 for the interpolation, with our own scripts for the force constants and sums", "known_error": "In our tests of r²SCAN on insulators without moments, the highest optical frequency at Γ, without any longitudinal shift, was typically 1.3% from the measured one (91 crystals) and the entropy at 298 K 1.2% (62), with nine in ten within about 6 and 4%, but one soft polar mode was 30% too low."}, "notes": ["The force constants are from frozen waves at 4 distinct wavevectors, on a superlattice that is at least 7 Å across.", "The LO–TO splitting is from Born charges and ε∞ found by perturbation theory with r²SCAN.", "The optical frequencies at Γ are without the shift of the longitudinal modes.", "On a superlattice under 10 Å across the displacements may be off by 5% or more, since it has few of the long waves on which they rest.", "The sums over the modes are given whether or not the crystal survives to each temperature, and leave out anharmonicity and thermal expansion.", "An instability between the calculated wavevectors could be missed, as could a weak one to a uniform strain.", "The Debye temperature is that of a Debye spectrum with the same mean frequency, and can lie far from the usual one, which rests on the sound waves.", "The dispersion's lines are in the reciprocal axes of the conventional cell, and run from Γ up to the wave that doubles the primitive cell. A point with * is interpolated, which is least sure for the lowest branches, and can make a real mode imaginary. At ζ = 0 the longitudinal modes have their shift for that direction. On a superlattice under 10 Å across, a low mode with * can be off by half or more, as one was in our test of HfVGe.", "The vibrations are calculated without spin–orbit coupling, which can shift them with such heavy atoms.", "The remaining notes are on the crystal's structure and ground state.", "The gap in r²SCAN is typically 20 to 30% too narrow, by our tests."], "values": {"has_imaginary_modes": false, "highest_frequency_cm-1": 1233, "optical_frequencies_at_gamma_cm-1": [21, 31, 34, 34, 42, 42, 48, 48, 50, 67, 67, 88, 88, 88, 102, 126, 129, 129, 134, 140, 140, 201, 201, 214, 214, 230, 233, 567, 567, 577, 577, 719, 719, 900, 902, 1173, 1173, 1211, 1211], "highest_longitudinal_frequency_at_gamma_cm-1": 1233, "frequencies_at_zone_boundary_cm-1": {"M": [12, 21, 24, 31, 34, 40, 42, 42, 44, 47, 48, 50, 52, 62, 79, 87, 93, 98, 126, 126, 131, 135, 140, 142, 188, 201, 211, 248, 268, 275, 565, 565, 571, 580, 719, 719, 901, 902, 1173, 1215, 1221, 1229], "L": [32, 32, 44, 44, 47, 47, 51, 51, 56, 56, 57, 57, 75, 75, 82, 82, 94, 94, 160, 160, 175, 175, 178, 178, 191, 191, 199, 199, 230, 230, 565, 565, 567, 567, 738, 738, 898, 898, 1170, 1170, 1176, 1176], "A": [45, 45, 48, 48, 48, 48, 52, 52, 52, 52, 52, 52, 80, 80, 80, 80, 88, 88, 152, 152, 180, 180, 180, 180, 202, 202, 202, 202, 247, 247, 564, 564, 564, 564, 738, 738, 898, 898, 1175, 1175, 1175, 1175]}, "dispersion_cm-1": {"(ζ, 0, 0)": {"ζ = 0": [0, 0, 0, 21, 31, 34, 34, 42, 42, 48, 48, 50, 67, 68, 88, 88, 88, 102, 126, 129, 129, 134, 140, 140, 201, 201, 214, 230, 233, 275, 567, 567, 577, 580, 719, 719, 900, 902, 1173, 1211, 1211, 1233], "ζ = 1/4*": [10, 12, 25, 27, 31, 32, 35, 44, 44, 46, 49, 49, 61, 66, 82, 87, 91, 100, 125, 128, 132, 132, 140, 142, 190, 201, 214, 240, 250, 276, 566, 567, 573, 580, 719, 719, 900, 903, 1173, 1213, 1216, 1232], "ζ = 1/2": [12, 21, 24, 31, 34, 40, 42, 42, 44, 47, 48, 50, 52, 62, 79, 87, 93, 98, 126, 126, 131, 135, 140, 142, 188, 201, 211, 248, 268, 275, 565, 565, 571, 580, 719, 719, 901, 902, 1173, 1215, 1221, 1229]}, "(ζ, ζ, 0)": {"ζ = 0": [0, 0, 0, 21, 31, 34, 34, 42, 42, 48, 48, 50, 67, 68, 88, 88, 88, 102, 126, 129, 129, 134, 140, 140, 201, 201, 214, 230, 233, 275, 567, 567, 577, 580, 719, 719, 900, 902, 1173, 1211, 1211, 1233], "ζ = 1/3*": [24, 24, 28, 29, 29, 40, 44, 45, 45, 46, 47, 47, 48, 70, 70, 87, 96, 96, 126, 127, 127, 138, 138, 142, 179, 214, 214, 260, 260, 272, 564, 565, 565, 585, 719, 719, 902, 902, 1185, 1213, 1213, 1229], "ζ = 1/2": [12, 21, 24, 31, 34, 40, 42, 42, 44, 47, 48, 50, 52, 62, 79, 87, 93, 98, 126, 126, 131, 135, 140, 142, 188, 201, 211, 248, 268, 275, 565, 565, 571, 580, 719, 719, 901, 902, 1173, 1215, 1221, 1229]}, "(0, 0, ζ)": {"ζ = 0": [0, 0, 0, 21, 31, 34, 34, 42, 42, 48, 48, 50, 67, 67, 88, 88, 88, 102, 129, 129, 134, 140, 140, 201, 201, 214, 214, 228, 230, 233, 567, 567, 577, 577, 719, 723, 900, 902, 1173, 1173, 1211, 1211], "ζ = 1/4*": [21, 25, 25, 28, 42, 42, 49, 49, 52, 54, 54, 61, 76, 76, 82, 82, 82, 95, 140, 160, 160, 166, 166, 195, 199, 199, 205, 205, 240, 243, 566, 566, 569, 569, 729, 731, 896, 902, 1172, 1172, 1194, 1194], "ζ = 1/2": [45, 45, 48, 48, 48, 48, 52, 52, 52, 52, 52, 52, 80, 80, 80, 80, 88, 88, 152, 152, 180, 180, 180, 180, 202, 202, 202, 202, 247, 247, 564, 564, 564, 564, 738, 738, 898, 898, 1175, 1175, 1175, 1175]}}, "density_of_states": {"bin_width_cm-1": 100, "percent_of_modes": [43, 18, 10, 0, 0, 10, 0, 5, 3, 2, 0, 7, 3]}, "mean_frequency_cm-1": 322, "mean_frequency_by_element_cm-1": {"Tl": 60, "B": 852, "O": 407}, "debye_temperature_of_the_mean_frequency_K": 618, "widest_gap_cm-1": 287, "branch_groups": [{"branches": 18, "range_cm-1": [0, 102], "kinetic_energy_percent": {"Tl": 97}}, {"branches": 12, "range_cm-1": [125, 276], "kinetic_energy_percent": {"O": 87}}, {"branches": 4, "range_cm-1": [563, 585], "kinetic_energy_percent": {"O": 92}}, {"branches": 2, "range_cm-1": [719, 738], "kinetic_energy_percent": {"B": 81, "O": 19}}, {"branches": 2, "range_cm-1": [895, 903], "kinetic_energy_percent": {"O": 100}}, {"branches": 4, "range_cm-1": [1170, 1233], "kinetic_energy_percent": {"B": 75, "O": 25}}], "zero_point_energy_meV_per_atom": 59.9, "vibrational_free_energy_meV_per_atom": {"50 K": 58, "100 K": 52, "200 K": 28, "298 K": -4, "600 K": -139, "1000 K": -372}, "vibrational_entropy_J_per_K_mol_atoms": {"50 K": 8.2, "100 K": 16.6, "200 K": 27.6, "298 K": 35.0, "600 K": 49.9, "1000 K": 61.9}, "isochoric_heat_capacity_J_per_K_mol_atoms": {"50 K": 9.7, "100 K": 14.2, "200 K": 17.6, "298 K": 19.6, "600 K": 22.7, "1000 K": 24.0}, "isochoric_specific_heat_at_298_K_J_per_g_K": 0.204, "mean_on_site_force_constant_N_per_m": {"Tl": 60, "B": 555, "O": 251}, "rms_displacement_along_one_axis_at_298_K_Å": {"Tl": 0.152, "B": 0.123, "O": 0.156}, "rms_displacement_along_one_axis_at_0_K_Å": {"Tl": 0.042, "B": 0.058, "O": 0.07}, "rms_displacement_by_axis_at_298_K_Å": {"Tl": {"c": 0.152, "perpendicular to c": 0.152}, "B": {"c": 0.12, "perpendicular to c": 0.124}, "O": {"c": 0.17, "perpendicular to c": 0.148}}}, "structure": {"cell": {"a": 9.317, "c": 3.737}, "sites": [["Tl", "6h", 0.3567, 0.0588, 0.25], ["B", "2c", "1/3", "2/3", 0.25], ["O", "6h", 0.1621, 0.5906, 0.25]], "relaxed_in": "r²SCAN", "starting_structure": "a measured one from the Crystallography Open Database"}, "ground_state": {"method": "r²SCAN", "program": "dft", "energy_above_hull_meV_per_atom": 0, "magnetic_order": "none"}, "notes_on_the_results": {"notes": ["The zone's boundary is listed only where a wave doubles the cell. The softest mode there has 92% of its kinetic energy on Tl, and moves the atoms mostly perpendicular to c."]}, "run_times": {"this_property": ["r²SCAN single point (14 atoms, 120 k-points): 12 s on 4 vCPUs (AMD EPYC).", "r²SCAN single point, 39 runs: from 10 s (14 atoms, 120 k-points) to 30 s (28 atoms, 60 k-points) on 16 vCPUs, summing to 14 min.", "r²SCAN DFPT permittivity and Born charges with their ground state (14 atoms, 63 k-points, further k-points of its own for the field's response): 1.8 min on 4 vCPUs (Intel Xeon 6975P-C).", "phonopy, phonon spectrum and thermal properties from given force constants (14 atoms): 4 s on 4 vCPUs (AMD EPYC).", "phonopy, phonon density of states from given force constants (14 atoms): 3 s on 4 vCPUs (AMD EPYC).", "phonopy, phonon dispersion from given force constants (14 atoms): 2 s on 4 vCPUs (AMD EPYC).", "Together these used 3.8 vCPU-hours."]}}